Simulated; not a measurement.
{"formula": "Ra2GeF8", "space_group": "C2/m", "property": "spin–orbit splittings at the band edges", "method": {"name": "r²SCAN with spin–orbit coupling", "program": "dft", "known_error": "In our tests on 11 semiconductors with no atom heavier than tellurium, r²SCAN's split-off energies were typically 5% under the measured ones (in Carrier and Wei, arXiv:cond-mat/0403409), while its gaps are usually too narrow, and its spin splittings have had only one test against measurement (Sakano et al., arXiv:1205.3005)."}, "notes": ["The bands, and so the gap, were made self-consistent with spin–orbit coupling, with no atom moved.", "The crystal has an inversion, which with time reversal keeps every level twofold, so no band's spins are split.", "Coordinates of k are in the reciprocal axes of the conventional cell.", "The remaining notes are on the crystal's structure and ground state.", "Nearly all the compounds of Ra from which the hull is built are copies of like elements' compounds, so a missing competing phase is likelier than usual.", "The gap of a halide in r²SCAN is typically 25 to 35% too narrow, by our tests."], "values": {"r²SCAN_gap_without_the_coupling_eV": 6.64, "r²SCAN_gap_with_the_coupling_eV": 6.59, "valence_top_at": "zone-boundary point k = (0, 0, 0.5)", "conduction_bottom_at": "Γ", "valence_spin_splitting_meV": 0, "valence_spin_splitting_coefficient_α_eV_Å": 0, "conduction_spin_splitting_meV": 0, "conduction_spin_splitting_coefficient_α_eV_Å": 0}, "structure": {"cell": {"a": 6.335, "b": 15.464, "c": 4.743, "beta": 129.53}, "sites": [["Ra", "4g", 0, 0.3408, 0], ["Ge", "2a", 0, 0, 0], ["F", "4h", 0, 0.2428, 0.5], ["F", "4i", 0.2174, 0, 0.8768], ["F", "8j", 0.2114, 0.0844, 0.3225]], "relaxed_in": "r²SCAN", "starting_structure": "a guess, made by putting other elements into another crystal's structure, with its cell estimated from like compounds, by learned potentials and a fit to DFT's volumes"}, "ground_state": {"method": "r²SCAN", "program": "dft", "energy_above_hull_meV_per_atom": 15, "magnetic_order": "none"}, "notes_on_the_results": {"notes": ["Without the coupling, neither edge is a threefold level that lies clear of the other bands, so no split-off energy is given."]}, "run_times": {"this_property": ["r²SCAN+SOC single point with band energies (11 atoms, 60 k-points, with a search for the band edges over many further k-points): 5.4 min on 16 vCPUs (Intel Xeon)."]}}